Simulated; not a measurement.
{"series": "Selective deposition: SiH₃Me [methylsilane] on each surface", "what_changes": "the surface", "about": "These values are gathered from the members' own records, and the series may have further members that aren't given here. A pair of members is compared in the methods that have both. The methods disagree on it if two put it in opposite orders, each by more than any stated margin, and it's otherwise too close to tell if one is within that margin. Signs are counted likewise. A percentage is null where the mean size is within the margin. Agreement between methods doesn't show that they're right.", "quantities": [{"quantity": "the whole molecule's adsorption energy, in eV", "methods_and_checks": ["Plane-wave PAW DFT on slabs in the DFT code. Learned potentials proposed the structures, r²SCAN+rVV10 converged them, and any other method is a single point on those. Energies have no zero-point terms. The fastest of the searched reactions is taken for each member, by transition-state theory at 250 °C and 10 Pa, so its sort can change along the series. No rate can exceed the gas's collisions with a site. A star marks what is bound to the surface, and an amorphous face is one small patch, whose sites may not be typical. A product can fall back until its by-product leaves, or until a further step uses it up, which is assumed to take a second. An H atom that splits off an arriving molecule on a metal is assumed not to return. This method's transition states missed our check against measurements: r²SCAN+rVV10 put 18 of 19, mostly of small molecules on silicon and metals, lower against the gas than experiments do, and was off by 0.38 eV on average (76% of their mean size, or 3.7 decades in a rate at 250 °C), and rev-vdW-DF2 by 0.30 eV (59%). A second check judged r²SCAN+rVV10's mean errors by pass marks that we fixed beforehand. Its measurements are mostly of small molecules, and its desorptions mostly of weakly bound ones, near 200 K. The 55 free-energy barriers to desorption from metals were 22% off, mostly too high, which passes, but is no better than guessing one value for all (rev-vdW-DF2 was 30% off, mostly too low, and misses). Without Au and Ag r²SCAN+rVV10's error is 32%, which would miss. The 31 on bare oxides and graphite were 18% off, which passes (rev-vdW-DF2 was 29% off, and misses). The 20 prefactors of desorption were 1.5 decades off, mostly too high, which only just passes, but is no better than guessing one value for all. The 16 free-energy barriers to a first reaction on metals were 26% off, mostly too low, which misses (rev-vdW-DF2 was 26% off, mostly too low, and misses). The 14 free-energy barriers to a layer's decomposition on metals were 51% off, mostly too high, which misses, and is no better than guessing one value for all (rev-vdW-DF2 was 50% off, and misses). The worst was four times too high, in a perfect layer that left its fragments no free site, and 3 more layers gave no value. The 10 chances that a precursor reacts at a collision were 4.2 decades off, too high in 8, which misses, and is no better than guessing one value for all (rev-vdW-DF2 was 4.0 decades off, too high in 8, and misses). About half of those references are our estimates from the dose that saturates a face, whereas the calculation is for its best site. The 12 chances that H₂ or CH₄ reacts at a collision with a metal were 1.6 decades off, too high in 12, which passes (rev-vdW-DF2 was 1.0 decades off, too high in 10, and passes). The 43 full layers' densities were 27% off, which misses. On metals the outcome was right for 42 of 43 molecules that react on heating, and 18 of 27 that leave whole, which misses. Another 5 of its slowest cases hadn't ended. No rate was checked for a precursor of Mo, Ru or Hf, on a native oxide, or for any precursor on a layer. These are calculated steps on ideal slabs, and no forecast of whether or where a film grows, even where the methods agree. A rule that we built on such steps called 22 of 50 published cases of selective deposition rightly (44%), where always saying “no selectivity” gets 25."], "members": [{"member": "Ge(100)-(2×1), with one H on each dimer atom", "note": "Our H-terminated Ge(100) is taken to keep all its H, but a dimer's loss of H₂ costs only 1.3 eV on average in r²SCAN+rVV10. So a hot face has some bare dimers, whose reactions are left out, and can outweigh those that are given.", "r²SCAN+rVV10": -0.25, "rev-vdW-DF2": -0.24, "optB88-vdW": -0.32, "HSE06-D3(BJ)": -0.37, "ωB97M-V": -0.34}, {"member": "Si(100)-(2×1), with one Cl on each dimer atom", "r²SCAN+rVV10": -0.2, "rev-vdW-DF2": -0.18, "optB88-vdW": -0.26, "HSE06-D3(BJ)": -0.23, "ωB97M-V": -0.22}, {"member": "Si(100)-(2×1), with one H on each dimer atom", "note": "Our H-terminated Si(100) is taken to keep all its H, but a dimer's loss of H₂ costs only 2.2 eV on average in r²SCAN+rVV10. So a hot face has some bare dimers, whose reactions are left out, and can outweigh those that are given.", "r²SCAN+rVV10": -0.24, "rev-vdW-DF2": -0.25, "optB88-vdW": -0.33, "HSE06-D3(BJ)": -0.36, "ωB97M-V": -0.33}, {"member": "Si(110), with one H on each top Si atom", "r²SCAN+rVV10": -0.2, "rev-vdW-DF2": -0.21, "optB88-vdW": -0.29, "HSE06-D3(BJ)": -0.28, "ωB97M-V": -0.25}, {"member": "Si₀.₅Ge₀.₅(100)-(2×1), with one Cl on each dimer atom", "r²SCAN+rVV10": -0.2, "rev-vdW-DF2": -0.18, "optB88-vdW": -0.26, "HSE06-D3(BJ)": -0.23, "ωB97M-V": -0.22}, {"member": "Si₀.₅Ge₀.₅(100)-(2×1), with one H on each dimer atom", "note": "Our H-terminated SiGe(100) is taken to keep all its H, but a dimer's loss of H₂ costs only 1.7 eV on average in r²SCAN+rVV10. So a hot face has some bare dimers, whose reactions are left out, and can outweigh those that are given.", "r²SCAN+rVV10": -0.25, "rev-vdW-DF2": -0.25, "optB88-vdW": -0.34, "HSE06-D3(BJ)": -0.37, "ωB97M-V": -0.34}, {"member": "amorphous Al₂O₃ with 7.2 OH per nm²", "note": "One of the face's protons moved to, or well towards, another atom under the bound molecule. The binding includes that, and no barrier to it was searched for.", "r²SCAN+rVV10": -0.55, "rev-vdW-DF2": -0.45, "optB88-vdW": -0.59, "HSE06-D3(BJ)": -0.63, "ωB97M-V": -0.61}, {"member": "amorphous HfO₂ with 6.7 OH per nm²", "r²SCAN+rVV10": -0.59, "rev-vdW-DF2": -0.49, "optB88-vdW": -0.64, "HSE06-D3(BJ)": -0.73, "ωB97M-V": -0.66}, {"member": "amorphous SiO₂ with 4.1 OH per nm²", "r²SCAN+rVV10": -0.48, "rev-vdW-DF2": -0.48, "optB88-vdW": -0.65, "HSE06-D3(BJ)": -0.6, "ωB97M-V": -0.53}, {"member": "amorphous Si₂N₂O with 1.7 NH₂, 3.4 OH and 3.4 NH per nm²", "r²SCAN+rVV10": -0.4, "rev-vdW-DF2": -0.35, "optB88-vdW": -0.48, "HSE06-D3(BJ)": -0.48, "ωB97M-V": -0.44}, {"member": "amorphous Si₃N₄ with 4.3 NH₂ and 4.3 NH per nm²", "r²SCAN+rVV10": -0.4, "rev-vdW-DF2": -0.36, "optB88-vdW": -0.48, "HSE06-D3(BJ)": -0.52, "ωB97M-V": -0.47}, {"member": "bare Ge(100), with buckled dimers (p(2×2))", "note": "Scissions were searched for within a row of dimers. One across the trough between two rows is given only if a pose fell that way, and its top might be lower, as one molecule's was by 0.25 eV.", "r²SCAN+rVV10": -0.53, "rev-vdW-DF2": -0.41, "optB88-vdW": -0.48, "HSE06-D3(BJ)": -0.64}, {"member": "bare Si₀.₅Ge₀.₅(100), with buckled dimers (p(2×2))", "note": "Scissions were searched for within a row of dimers. One across the trough between two rows is given only if a pose fell that way, and its top might be lower, as one molecule's was by 0.25 eV.", "r²SCAN+rVV10": -0.61, "rev-vdW-DF2": -0.5, "optB88-vdW": -0.56, "HSE06-D3(BJ)": -0.74}, {"member": "dried amorphous SiO₂, with strained, exposed Si and 1.4 free OH per nm²", "r²SCAN+rVV10": -0.41, "rev-vdW-DF2": -0.38, "optB88-vdW": -0.55, "HSE06-D3(BJ)": -0.52, "ωB97M-V": -0.46}, {"member": "methylated amorphous SiO₂ (a model of SiOCH), with 2.8 Si–CH₃ and 1.4 OH per nm²", "r²SCAN+rVV10": -0.4, "rev-vdW-DF2": -0.42, "optB88-vdW": -0.57, "HSE06-D3(BJ)": -0.52, "ωB97M-V": -0.44}]}, {"quantity": "the energy of the fastest reaction's top, from the reactants, in eV", "methods_and_checks": ["Plane-wave PAW DFT on slabs in the DFT code. Learned potentials proposed the structures, r²SCAN+rVV10 converged them, and any other method is a single point on those. Energies have no zero-point terms. The fastest of the searched reactions is taken for each member, by transition-state theory at 250 °C and 10 Pa, so its sort can change along the series. No rate can exceed the gas's collisions with a site. A star marks what is bound to the surface, and an amorphous face is one small patch, whose sites may not be typical. A product can fall back until its by-product leaves, or until a further step uses it up, which is assumed to take a second. An H atom that splits off an arriving molecule on a metal is assumed not to return. This method's transition states missed our check against measurements: r²SCAN+rVV10 put 18 of 19, mostly of small molecules on silicon and metals, lower against the gas than experiments do, and was off by 0.38 eV on average (76% of their mean size, or 3.7 decades in a rate at 250 °C), and rev-vdW-DF2 by 0.30 eV (59%). A second check judged r²SCAN+rVV10's mean errors by pass marks that we fixed beforehand. Its measurements are mostly of small molecules, and its desorptions mostly of weakly bound ones, near 200 K. The 55 free-energy barriers to desorption from metals were 22% off, mostly too high, which passes, but is no better than guessing one value for all (rev-vdW-DF2 was 30% off, mostly too low, and misses). Without Au and Ag r²SCAN+rVV10's error is 32%, which would miss. The 31 on bare oxides and graphite were 18% off, which passes (rev-vdW-DF2 was 29% off, and misses). The 20 prefactors of desorption were 1.5 decades off, mostly too high, which only just passes, but is no better than guessing one value for all. The 16 free-energy barriers to a first reaction on metals were 26% off, mostly too low, which misses (rev-vdW-DF2 was 26% off, mostly too low, and misses). The 14 free-energy barriers to a layer's decomposition on metals were 51% off, mostly too high, which misses, and is no better than guessing one value for all (rev-vdW-DF2 was 50% off, and misses). The worst was four times too high, in a perfect layer that left its fragments no free site, and 3 more layers gave no value. The 10 chances that a precursor reacts at a collision were 4.2 decades off, too high in 8, which misses, and is no better than guessing one value for all (rev-vdW-DF2 was 4.0 decades off, too high in 8, and misses). About half of those references are our estimates from the dose that saturates a face, whereas the calculation is for its best site. The 12 chances that H₂ or CH₄ reacts at a collision with a metal were 1.6 decades off, too high in 12, which passes (rev-vdW-DF2 was 1.0 decades off, too high in 10, and passes). The 43 full layers' densities were 27% off, which misses. On metals the outcome was right for 42 of 43 molecules that react on heating, and 18 of 27 that leave whole, which misses. Another 5 of its slowest cases hadn't ended. No rate was checked for a precursor of Mo, Ru or Hf, on a native oxide, or for any precursor on a layer. These are calculated steps on ideal slabs, and no forecast of whether or where a film grows, even where the methods agree. A rule that we built on such steps called 22 of 50 published cases of selective deposition rightly (44%), where always saying “no selectivity” gets 25."], "members": [{"member": "Ge(100)-(2×1), with one H on each dimer atom", "note": "Ge–H* + SiH₃Me → Ge–SiH₂Me* + H₂. Our H-terminated Ge(100) is taken to keep all its H, but a dimer's loss of H₂ costs only 1.3 eV on average in r²SCAN+rVV10. So a hot face has some bare dimers, whose reactions are left out, and can outweigh those that are given.", "r²SCAN+rVV10": 1.46, "rev-vdW-DF2": 1.24, "optB88-vdW": 1.18, "HSE06-D3(BJ)": 1.34, "ωB97M-V": 1.8}, {"member": "Si(100)-(2×1), with one Cl on each dimer atom", "note": "Cl* + SiH₃Me → H* + SiH₂MeCl.", "r²SCAN+rVV10": 1.29, "rev-vdW-DF2": 1.23, "optB88-vdW": 1.18, "HSE06-D3(BJ)": 1.21, "ωB97M-V": 1.33}, {"member": "Si(100)-(2×1), with one H on each dimer atom", "note": "SiH₃Me → SiH₂Me* + H*, opening one of the face's Si–Si bonds. Our H-terminated Si(100) is taken to keep all its H, but a dimer's loss of H₂ costs only 2.2 eV on average in r²SCAN+rVV10. So a hot face has some bare dimers, whose reactions are left out, and can outweigh those that are given.", "r²SCAN+rVV10": 2.04, "rev-vdW-DF2": 1.9, "optB88-vdW": 1.84, "HSE06-D3(BJ)": 1.87, "ωB97M-V": 2.04}, {"member": "Si(110), with one H on each top Si atom", "note": "Si–H* + SiH₃Me → Si–SiH₂Me* + H₂. Another proposed path, which might be lower, came to nothing in DFT.", "r²SCAN+rVV10": 2.26, "rev-vdW-DF2": 2.19, "optB88-vdW": 2.23, "HSE06-D3(BJ)": 2.17, "ωB97M-V": 2.58}, {"member": "Si₀.₅Ge₀.₅(100)-(2×1), with one Cl on each dimer atom", "note": "Cl* + SiH₃Me → H* + SiH₂MeCl.", "r²SCAN+rVV10": 1.04, "rev-vdW-DF2": 0.95, "optB88-vdW": 0.89, "HSE06-D3(BJ)": 0.95, "ωB97M-V": 1.01}, {"member": "Si₀.₅Ge₀.₅(100)-(2×1), with one H on each dimer atom", "note": "SiH₃Me → SiH₂Me* + H*, opening one of the face's Si–Ge bonds. Our H-terminated SiGe(100) is taken to keep all its H, but a dimer's loss of H₂ costs only 1.7 eV on average in r²SCAN+rVV10. So a hot face has some bare dimers, whose reactions are left out, and can outweigh those that are given.", "r²SCAN+rVV10": 1.74, "rev-vdW-DF2": 1.57, "optB88-vdW": 1.48, "HSE06-D3(BJ)": 1.65, "ωB97M-V": 1.77}, {"member": "amorphous Al₂O₃ with 7.2 OH per nm²", "note": "O–H* + SiH₃Me → O–SiH₂Me* + H₂. One of the face's protons moved to, or well towards, another atom under the bound molecule. The binding includes that, and no barrier to it was searched for.", "r²SCAN+rVV10": 0.16, "rev-vdW-DF2": 0.34, "optB88-vdW": 0.27, "HSE06-D3(BJ)": 0.15, "ωB97M-V": 0.39}, {"member": "amorphous HfO₂ with 6.7 OH per nm²", "note": "O–H* + SiH₃Me → O–SiH₂Me* + H₂.", "r²SCAN+rVV10": 0.13, "rev-vdW-DF2": 0.23, "optB88-vdW": 0.19, "HSE06-D3(BJ)": 0.2, "ωB97M-V": 0.36}, {"member": "amorphous SiO₂ with 4.1 OH per nm²", "note": "O–H* + SiH₃Me → O–SiH₂Me* + H₂.", "r²SCAN+rVV10": 1.01, "rev-vdW-DF2": 1.02, "optB88-vdW": 0.91, "HSE06-D3(BJ)": 1.05, "ωB97M-V": 1.25}, {"member": "amorphous Si₂N₂O with 1.7 NH₂, 3.4 OH and 3.4 NH per nm²", "note": "O–H* + SiH₃Me → O–SiH₂Me* + H₂.", "r²SCAN+rVV10": 0.97, "rev-vdW-DF2": 0.98, "optB88-vdW": 0.92, "HSE06-D3(BJ)": 0.91, "ωB97M-V": 1.07}, {"member": "amorphous Si₃N₄ with 4.3 NH₂ and 4.3 NH per nm²", "note": "N–H* + SiH₃Me → N–SiH₂Me* + H₂.", "r²SCAN+rVV10": 1.02, "rev-vdW-DF2": 1.04, "optB88-vdW": 1.01, "HSE06-D3(BJ)": 0.9, "ωB97M-V": 1.19}, {"member": "bare Ge(100), with buckled dimers (p(2×2))", "note": "SiH₃Me → SiH₂Me* + H*. Scissions were searched for within a row of dimers. One across the trough between two rows is given only if a pose fell that way, and its top might be lower, as one molecule's was by 0.25 eV.", "r²SCAN+rVV10": 0.09, "rev-vdW-DF2": 0.3, "optB88-vdW": 0.3, "HSE06-D3(BJ)": 0.08}, {"member": "bare Si₀.₅Ge₀.₅(100), with buckled dimers (p(2×2))", "note": "SiH₃Me → SiH₂Me* + H*. Scissions were searched for within a row of dimers. One across the trough between two rows is given only if a pose fell that way, and its top might be lower, as one molecule's was by 0.25 eV.", "r²SCAN+rVV10": -0.18, "rev-vdW-DF2": -0.04, "optB88-vdW": -0.06, "HSE06-D3(BJ)": -0.25}, {"member": "dried amorphous SiO₂, with strained, exposed Si and 1.4 free OH per nm²", "note": "SiH₃Me → SiH₂Me* + H*, opening one of the face's Si–O bonds.", "r²SCAN+rVV10": -0.18, "rev-vdW-DF2": -0.09, "optB88-vdW": -0.21, "HSE06-D3(BJ)": -0.23, "ωB97M-V": -0.12}, {"member": "methylated amorphous SiO₂ (a model of SiOCH), with 2.8 Si–CH₃ and 1.4 OH per nm²", "note": "O–H* + SiH₃Me → O–SiH₂Me* + H₂.", "r²SCAN+rVV10": 1.2, "rev-vdW-DF2": 1.22, "optB88-vdW": 1.12, "HSE06-D3(BJ)": 1.17, "ωB97M-V": 1.3}]}, {"quantity": "the fastest reaction's barrier from the bound molecule, in eV"}, {"quantity": "the fastest reaction's effective free-energy barrier G at 250 °C and 10 Pa, in eV, such that its rate for a site is (kT/h) exp(−G/kT)"}]}